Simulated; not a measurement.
{"formula": "La2Cu7Al", "space_group": "P-4m2", "property": "optical response and colour of a metal", "method": {"name": "r²SCAN", "program": "dft", "known_error": "In our tests on 21 metals, its reflectance near 633 nm missed the measured one by 4 percentage points in the median, but by 19 to 28 in copper, TiN and AuAl₂, and in an earlier test by 38 in VN."}, "notes": ["The spectrum is that of independent particles, without local fields or spin–orbit coupling. The free electrons' damping isn't calculated, but taken as 0.1 eV. The transitions between bands are smeared by 0.1 eV, and their lifetimes, which would smooth peaks and dips, are left out.", "A reflectance is a flat surface's at normal incidence, and the colour is that of its mirror reflection in daylight. They and ε are means over polarisations. The film is free-standing and has that mean ε, and the sunlight is AM1.5G. The sphere is far smaller than the wavelength, and a value for a range is a mean over photon energy.", "r²SCAN puts the filled d bands of Cu too high, so any transitions from them begin too low, in a true metal by some tenths of an eV. r²SCAN misplaces the f levels of La, so the transitions from or to them are unreliable.", "The lowest plasmon is taken as the first energy at which ε₁ rises through zero with an ε₂ under 2, or under 5 if that zero is sharp. The strongest peak of energy loss can lie far higher. Over 8 eV ε₁ often grazes zero, so the plasmon can be many eV wide, and another zero could have counted. Its energy hasn't been tested against measurement."], "structure": {"cell": {"a": 4.141, "c": 10.135}, "sites": [["La", "2g", 0, 0.5, 0.2431], ["Cu", "1a", 0, 0, 0], ["Cu", "1b", 0.5, 0.5, 0], ["Cu", "1c", 0.5, 0.5, 0.5], ["Cu", "2g", 0, 0.5, 0.6329], ["Cu", "2g", 0, 0.5, 0.8747], ["Al", "1d", 0, 0, 0.5]], "relaxed_in": "r²SCAN", "starting_structure": "a calculated one from the Alexandria database"}, "values": {"unscreened_plasma_energy_of_free_electrons_eV": 4.53, "least_unscreened_plasma_energy_over_polarisations_eV": 3.22, "polarisation_of_plasmon_and_onset": "across c", "lowest_plasmon_eV": 12.03, "interband_onset_eV": null, "reflectance_percent": {"450 nm": 54, "550 nm": 60, "633 nm": 66, "650 nm": 68}, "permittivity_at_633_nm": {"ε1": -10, "ε2": 13}, "interband_ε2": {"0.5 eV": 128, "0.75 eV": 57, "1 eV": 41, "1.25 eV": 32, "1.5 eV": 20, "2 eV": 13, "3 eV": 9.5, "5 eV": 5.3}, "plasmonic_quality_−ε1/ε2_at_633_nm": 0.76, "colour_CIELAB": {"L*": 82, "a*": 4, "b*": 7, "C*": 7}, "sunlight_absorbed_by_an_opaque_piece_percent": 31, "daylight_through_a_10_nm_film_percent": 33, "width_of_hyperbolic_range_eV": 0.0, "absorption_of_a_small_sphere_in_water_um2_per_um3": {"400 to 700 nm": 22, "700 to 1350 nm": 3.8}, "mean_interband_ε2_from_800_to_2500_nm": 48}, "ground_state": {"method": "r²SCAN", "program": "dft", "energy_above_hull_meV_per_atom": 65, "magnetic_order": "none"}, "notes_on_the_results": {"notes": ["The free electrons' plasma energy is 4.53 eV (5.1 across c and 3.2 along c). The plasmon is given for light polarised across c, where the crystal conducts best. With the transitions between bands, the lowest plasmon lies at 12.03 eV, where that polarisation's ε₁ rises through zero and ε₂, with the free electrons' part, is 0.97.", "For light polarised across c, the ε₂ of the transitions between bands is already over 1 at 0.3 eV, the lowest energy that is looked at, so no onset is given. A clear window, in which it stays under 1 just above the plasmon, is looked for only where the plasmon lies under 5 eV.", "At 633 nm, depending on the polarisation, it reflects 65% across c and 70% along c, a contrast of 6 points by the unrounded values.", "The absorption of a small sphere of it in water has no strong, clear peak between 0.5 and 5 eV, but rises to 98 μm² per μm³ by 5 eV. The sphere's plasmon needs ε₁ near −3.5 and a small ε₂.", "From 0.3 eV, the lowest energy that is looked at, to 0.40 eV, ε₁ is negative for one polarisation and positive for another. But to count as hyperbolic it has to be larger in size than ε₂ in both, and no such range is 0.05 eV wide. Within that stretch it comes nearest at 0.30 eV, where ε is −202 + 283i across c and 37 + 202i along c."]}, "run_times": {"this_property": ["r²SCAN single point with independent-particle optics (10 atoms, 384 k-points, 192-point k-mesh for the optics, 159 bands, k·p interpolation between the k-points): 1.7 min on 4 vCPUs (AMD EPYC)."]}}